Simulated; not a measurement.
{"material": "amorphous SiO₂/largely crystalline HfO₂ with an oxide layer of 75% Ti and 25% Te", "family": "dipole layers between amorphous silica and largely crystalline hafnia", "design": {"dopant": "Ti", "codopant": "Te", "share": 25}, "added_cations_1e14_per_cm2": {"Te": 1.81, "Ti": 5.44}, "method": "Learned potentials made this structure. NEP89 quenched the two films, and PET-MAD relaxed them, and then, with every mass set to 25 u, melted the middle of the stack at 5000 K, held it at 3200 K for 4.5 ps, cooled it to 1400 K in 9 ps and then to 100 K, and relaxed it. r²SCAN at 500 eV (PAW, Γ point, dipole correction) then relaxed it for up to 12 steps, towards 0.12 eV/Å. Atoms tagged 0 stayed where the potentials put them, and those tagged 2 moved as one body. The undoped stacks' and crystalline oxides' values were calculated beforehand in the DFT code, with the same PAW files. A threshold shift is the vacuum step of a blank, which is the same stack with a layer of HfO₂, less this stack's.", "check_against_measurements": "This method missed its check: for six elements, differences between mean shifts were 0.32 V off, where 0.25 was allowed and predicting no change gives 0.44. That supports a large change's direction, and not its size. The other quantities are unchecked. No measured shift was compared for Te. Measured with Ti alone, in other stacks: about +0.25 V for 1 nm of its oxide (Maeng et al., Applied Physics Letters 96, 082905, 2010).", "limits": "There is no silicon channel, gate metal or fixed charge, and the layer was put at the interface by hand. The potentials have no explicit long-range electrostatics. PET-MAD's energies favour large dipoles more than r²SCAN's do, so it probably exaggerates differences between layers. The slab's free faces can set its gap. The melt's height is fixed by an assumed volume for each oxide, which the added thickness mostly repeats.", "note": "This is one small glass. Its step scatters from glass to glass by 0.6 to 1.2 V, depending on the layer, so only the mean of many is a prediction. A state's shares are as the DFT code divides it among the atoms, and another division would give other shares.", "zero_of_the_shifts": "The blank only adds HfO₂ to HfO₂, which should shift nothing, yet its vacuum step lies 0.26 ± 0.05 V from that of the stack with no layer, for an unknown cause. So the zero of these shifts is unsure by about that much, and those from the blank were mostly more negative than the measured ones.", "threshold_shift_of_all_cells_V": {"mean": -0.373, "standard_error": 0.063, "cells": 126, "mean_from_the_stack_with_no_layer": -0.104}, "r2SCAN": {"vacuum_step_hafnia_less_silica_eV": -1.548, "slab_gap_eV": 3.335, "highest_filled_state_shares": {"O": 0.94, "Si": 0.0, "Hf": 0.03, "Ti": 0.03, "Te": 0.0}, "lowest_empty_state_shares": {"O": 0.26, "Si": 0.01, "Hf": 0.01, "Ti": 0.56, "Te": 0.16}, "threshold_shift_V": -0.097, "largest_force_left_eV_per_angstrom": 0.049, "dopants": {"Te": {"effective_coordination_number": 2.96, "oxygen_bond_angstrom": 1.895, "share_of_its_oxygens_on_Si": 0.17, "share_of_its_oxygens_on_Hf": 0.17}, "Ti": {"effective_coordination_number": 4.44, "oxygen_bond_angstrom": 1.877, "share_of_its_oxygens_on_Si": 0.12, "share_of_its_oxygens_on_Hf": 0.73}}, "Si_O_Si_bridges": 46, "oxygens_on_one_Si": 4, "O_O_bonds": 0}, "structure_from_the_learned_potentials": {"cell_angstrom": [10.5, 10.5, 29.0], "elements": "O Si Si O O Si Si O O Si O O Si O O O O O Si O O O O O O O O O Si O O Si O O O Si Si O O O Si O O O Si O O Si O O Si Si Si O Si O O O O Si O O Si Si Si O Si Si O O O O O O Hf O Hf Hf O O O O Hf Hf O Hf O O O O O O Hf Hf O O Hf Hf O O Hf O O Hf Hf O O O O Hf Hf O O Hf O O Hf O O O O O Hf O O Hf O Hf O Hf O O O O Hf O O O Hf O O O O Hf O O O O Ti O O O O O Ti O Te Te O O Ti O O O Ti O Ti Ti", "tags": "011101000001011010001111010101010000000011110111101000111001010111011001112211222121221112221211221122122221111211211122121212111222221211221121111111111111111111111111", "positions_angstrom": [[0.079, 10.281, 7.551], [8.05, 3.483, 11.489], [6.904, 5.807, 10.418], [0.689, 3.524, 9.65], [1.404, 2.57, 7.347], [6.562, 3.259, 8.956], [5.028, 10.358, 6.915], [2.867, 2.865, 5.237], [10.083, 4.404, 7.57], [9.795, 4.608, 5.959], [2.537, 8.238, 8.319], [7.654, 2.796, 10.061], [1.362, 2.436, 5.725], [8.955, 8.365, 11.569], [4.446, 0.388, 10.845], [9.0, 10.304, 5.392], [7.474, 7.137, 9.751], [5.268, 10.115, 8.494], [1.043, 3.939, 8.147], [8.203, 4.44, 5.608], [8.714, 9.149, 9.022], [5.65, 6.209, 11.372], [9.517, 2.932, 11.756], [0.694, 8.615, 10.225], [4.459, 1.349, 6.611], [1.013, 1.618, 11.668], [0.972, 0.906, 5.335], [4.424, 8.262, 10.277], [0.024, 10.211, 5.913], [1.729, 4.31, 11.792], [4.045, 9.175, 6.382], [4.336, 2.012, 10.59], [6.815, 3.069, 7.391], [0.403, 8.743, 5.392], [2.076, 5.134, 7.752], [9.358, 0.05, 8.603], [3.682, 5.298, 7.974], [0.218, 3.483, 5.198], [10.279, 6.094, 5.509], [7.656, 1.917, 5.272], [4.258, 6.707, 10.722], [4.513, 10.191, 15.817], [0.446, 6.698, 12.192], [2.866, 2.433, 10.114], [0.621, 7.326, 6.132], [3.909, 5.631, 9.545], [3.472, 1.731, 14.204], [5.188, 9.679, 10.049], [6.681, 9.491, 10.686], [2.228, 7.192, 5.921], [0.063, 8.207, 11.682], [4.264, 2.882, 6.083], [7.805, 0.562, 6.137], [8.265, 0.832, 7.682], [9.895, 1.365, 11.501], [5.279, 2.381, 9.348], [6.42, 4.856, 9.207], [6.435, 10.212, 6.132], [4.238, 3.925, 7.34], [1.618, 5.875, 11.41], [4.31, 6.599, 7.22], [1.288, 6.234, 9.848], [3.308, 7.849, 6.93], [1.556, 2.952, 10.889], [1.171, 7.634, 8.998], [9.734, 0.839, 9.959], [7.058, 3.302, 5.82], [7.952, 8.566, 10.296], [3.037, 6.599, 11.781], [5.545, 3.432, 5.203], [0.199, 7.421, 7.716], [8.955, 0.496, 12.484], [6.809, 9.156, 14.49], [1.963, 6.999, 19.487], [4.277, 3.729, 22.276], [0.395, 3.732, 23.75], [5.714, 5.267, 19.609], [3.632, 3.545, 18.076], [5.692, 5.484, 21.793], [3.163, 5.479, 21.988], [2.837, 0.228, 23.798], [7.682, 8.554, 19.105], [6.94, 1.978, 23.376], [0.676, 5.479, 19.695], [8.414, 5.48, 21.988], [6.941, 8.978, 23.376], [2.318, 1.664, 17.493], [9.999, 8.765, 18.135], [1.841, 10.432, 15.01], [8.086, 7.228, 23.8], [5.646, 3.732, 23.748], [5.69, 1.982, 21.791], [6.562, 2.168, 16.65], [1.692, 8.977, 23.378], [1.907, 3.743, 19.323], [9.43, 9.616, 14.789], [1.691, 5.478, 23.379], [4.278, 7.23, 22.277], [2.953, 3.733, 16.182], [4.502, 3.571, 20.153], [1.691, 1.978, 23.376], [0.396, 0.232, 23.75], [7.141, 3.783, 20.187], [9.529, 3.729, 22.276], [9.528, 7.231, 22.276], [0.395, 7.234, 23.752], [0.441, 1.983, 21.793], [9.792, 0.419, 20.031], [7.818, 7.61, 16.689], [8.463, 4.026, 18.554], [6.154, 8.751, 16.338], [3.164, 8.978, 21.988], [5.565, 3.061, 15.188], [0.65, 2.041, 19.54], [8.087, 0.228, 23.799], [9.86, 3.752, 20.178], [8.53, 10.42, 18.482], [5.853, 3.788, 17.987], [2.836, 7.226, 23.801], [3.163, 1.981, 21.987], [9.894, 5.628, 18.131], [8.413, 8.98, 21.988], [3.392, 0.127, 18.376], [2.837, 3.728, 23.802], [9.749, 0.61, 17.014], [9.527, 0.23, 22.275], [8.179, 3.516, 16.539], [5.968, 9.176, 19.842], [2.423, 8.852, 18.024], [4.276, 0.23, 22.275], [5.645, 0.234, 23.749], [0.442, 5.484, 21.794], [8.414, 1.98, 21.986], [5.645, 7.232, 23.752], [0.867, 8.773, 19.565], [0.442, 8.982, 21.792], [9.949, 7.208, 20.186], [3.972, 5.517, 18.393], [6.942, 5.478, 23.378], [5.692, 8.982, 21.793], [4.891, 7.269, 19.966], [4.458, 0.223, 20.155], [8.087, 3.728, 23.801], [6.086, 2.11, 19.741], [7.974, 1.43, 15.146], [4.903, 9.13, 18.169], [7.752, 1.988, 18.45], [4.574, 7.355, 16.6], [2.223, 2.211, 15.661], [1.79, 0.265, 19.641], [5.798, 0.743, 13.484], [4.836, 1.662, 18.006], [0.531, 2.538, 15.185], [4.584, 2.863, 11.927], [7.945, 0.018, 14.024], [6.93, 10.473, 17.1], [4.041, 10.424, 14.038], [0.67, 9.009, 14.736], [0.758, 9.183, 12.799], [10.216, 2.872, 17.935], [8.716, 7.227, 18.179], [8.038, 5.091, 11.307], [7.132, 3.106, 12.747], [7.453, 5.902, 18.801], [3.767, 7.433, 18.186], [7.057, 0.319, 20.048], [9.594, 2.214, 16.27], [5.565, 2.586, 13.468]]}, "structure_after_r2SCAN": {"cell_angstrom": [10.5, 10.5, 29.0], "elements": "O Si Si O O Si Si O O Si O O Si O O O O O Si O O O O O O O O O Si O O Si O O O Si Si O O O Si O O O Si O O Si O O Si Si Si O Si O O O O Si O O Si Si Si O Si Si O O O O O O Hf O Hf Hf O O O O Hf Hf O Hf O O O O O O Hf Hf O O Hf Hf O O Hf O O Hf Hf O O O O Hf Hf O O Hf O O Hf O O O O O Hf O O Hf O Hf O Hf O O O O Hf O O O Hf O O O O Hf O O O O Ti O O O O O Ti O Te Te O O Ti O O O Ti O Ti Ti", "tags": "011101000001011010001111010101010000000011110111101000111001010111011001112211222121221112221211221122122221111211211122121212111222221211221121111111111111111111111111", "positions_angstrom": [[0.079, 10.281, 7.551], [8.197, 3.537, 11.414], [6.934, 5.822, 10.419], [0.755, 3.528, 9.656], [1.404, 2.57, 7.347], [6.63, 3.273, 8.963], [5.028, 10.358, 6.915], [2.867, 2.865, 5.237], [10.083, 4.404, 7.57], [9.795, 4.608, 5.959], [2.537, 8.238, 8.319], [7.818, 2.858, 9.982], [1.362, 2.436, 5.725], [8.974, 8.397, 11.578], [4.452, 0.375, 10.864], [9.0, 10.304, 5.392], [7.439, 7.183, 9.769], [5.268, 10.115, 8.494], [1.043, 3.939, 8.147], [8.203, 4.44, 5.608], [8.71, 9.16, 9.029], [5.668, 6.167, 11.382], [9.638, 2.947, 11.726], [0.673, 8.621, 10.187], [4.459, 1.349, 6.611], [1.139, 1.633, 11.621], [0.972, 0.906, 5.335], [4.479, 8.247, 10.266], [0.024, 10.211, 5.913], [1.767, 4.349, 11.807], [4.045, 9.175, 6.382], [4.424, 2.01, 10.672], [6.815, 3.069, 7.391], [0.403, 8.743, 5.392], [2.076, 5.134, 7.752], [9.358, 0.05, 8.603], [3.682, 5.298, 7.974], [0.218, 3.483, 5.198], [10.279, 6.094, 5.509], [7.656, 1.917, 5.272], [4.288, 6.7, 10.72], [5.015, 10.112, 16.012], [0.447, 6.71, 12.174], [3.009, 2.556, 10.158], [0.621, 7.326, 6.132], [3.926, 5.628, 9.543], [4.007, 1.538, 14.338], [5.203, 9.685, 10.05], [6.699, 9.542, 10.698], [2.228, 7.192, 5.921], [0.088, 8.225, 11.659], [4.264, 2.882, 6.083], [7.805, 0.562, 6.137], [8.265, 0.832, 7.682], [10.032, 1.387, 11.449], [5.407, 2.362, 9.449], [6.455, 4.867, 9.208], [6.435, 10.212, 6.132], [4.238, 3.925, 7.34], [1.641, 5.909, 11.412], [4.31, 6.599, 7.22], [1.318, 6.244, 9.846], [3.308, 7.849, 6.93], [1.655, 3.0, 10.891], [1.175, 7.633, 8.991], [9.798, 0.857, 9.927], [7.058, 3.302, 5.82], [7.957, 8.596, 10.316], [3.062, 6.633, 11.777], [5.545, 3.432, 5.203], [0.199, 7.421, 7.716], [9.162, 0.485, 12.457], [7.08, 9.074, 14.456], [2.715, 6.868, 19.435], [5.087, 3.579, 22.234], [1.205, 3.582, 23.708], [6.48, 5.127, 19.577], [4.362, 3.441, 18.06], [6.502, 5.334, 21.751], [3.973, 5.329, 21.946], [3.647, 0.078, 23.756], [8.409, 8.414, 18.986], [7.75, 1.828, 23.334], [1.434, 5.355, 19.655], [9.224, 5.329, 21.946], [7.751, 8.828, 23.334], [3.012, 1.546, 17.478], [10.737, 8.61, 18.044], [2.253, 10.219, 14.882], [8.896, 7.077, 23.758], [6.456, 3.582, 23.706], [6.5, 1.832, 21.748], [7.224, 2.132, 16.612], [2.502, 8.826, 23.335], [2.654, 3.614, 19.284], [9.738, 9.521, 14.736], [2.501, 5.328, 23.336], [5.088, 7.079, 22.235], [3.522, 3.696, 16.218], [5.269, 3.427, 20.114], [2.501, 1.828, 23.334], [1.206, 0.082, 23.707], [7.899, 3.623, 20.134], [10.339, 3.579, 22.234], [10.338, 7.08, 22.234], [1.205, 7.083, 23.71], [1.251, 1.833, 21.75], [10.581, 0.236, 19.927], [8.526, 7.435, 16.601], [9.228, 3.878, 18.534], [6.844, 8.561, 16.35], [3.974, 8.828, 21.946], [6.068, 2.992, 15.245], [1.425, 1.892, 19.481], [8.897, 0.078, 23.756], [10.64, 3.609, 20.132], [9.255, 10.283, 18.387], [6.579, 3.708, 17.94], [3.646, 7.076, 23.758], [3.973, 1.831, 21.945], [10.652, 5.481, 18.082], [9.223, 8.83, 21.946], [4.158, -0.018, 18.278], [3.647, 3.578, 23.759], [10.415, 0.455, 16.857], [10.337, 0.08, 22.233], [8.875, 3.444, 16.524], [6.729, 9.032, 19.806], [3.149, 8.718, 17.987], [5.086, 0.08, 22.233], [6.455, 0.083, 23.707], [1.252, 5.333, 21.751], [9.224, 1.83, 21.944], [6.455, 7.082, 23.709], [1.602, 8.666, 19.492], [1.252, 8.832, 21.75], [10.712, 7.073, 20.134], [4.714, 5.386, 18.393], [7.752, 5.328, 23.335], [6.502, 8.832, 21.751], [5.66, 7.119, 19.955], [5.252, 0.08, 20.09], [8.897, 3.578, 23.758], [6.837, 1.94, 19.703], [8.546, 1.41, 15.098], [5.637, 8.948, 18.153], [8.46, 1.847, 18.366], [5.264, 7.201, 16.571], [2.808, 2.174, 15.713], [2.577, 0.13, 19.578], [6.281, 0.72, 13.566], [5.562, 1.569, 17.979], [1.14, 2.486, 15.131], [4.702, 2.754, 12.06], [8.298, -0.024, 14.023], [7.619, 10.32, 17.028], [4.65, 10.24, 14.205], [0.991, 8.898, 14.628], [0.9, 9.168, 12.717], [10.93, 2.676, 17.889], [9.457, 7.071, 18.091], [8.136, 5.144, 11.252], [7.274, 3.157, 12.669], [8.22, 5.762, 18.775], [4.478, 7.285, 18.176], [7.844, 0.164, 19.992], [10.227, 2.093, 16.201], [5.834, 2.543, 13.53]]}, "run_times": ["melt and quench of 2 cells with the learned potential PET-MAD, 64 runs (168 atoms): 2,744 to 5,994 s each on 4 vCPUs (AMD EPYC, Intel Xeon).", "r²SCAN relaxation, 128 runs (168 atoms): 97 to 1,153 s each on 16 vCPUs (AMD EPYC, Intel Xeon).", "HSE06 single point, 4 runs (168 atoms): 422 to 689 s each on 16 vCPUs (AMD EPYC, Intel Xeon)."]}